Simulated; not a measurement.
{"formula": "Ba4AuIn2", "space_group": "I4/mmm", "property": "Bader charges", "method": {"name": "r²SCAN, with Bader's analysis of the density", "program": "our DFT code", "known_error": "In our tests on over 100 crystals, our DFT code's and VASP's mean charges of an element differed by 0.01 e in the median, and by about 0.3 e at most, in perchlorates, where our DFT code's match a calculation with all the electrons."}, "notes": ["A Bader charge is not an oxidation state: in a salt it's usually smaller, and in an alloy it also counts how the atoms share the space.", "Our own script averages the atoms' charges, and gives any maximum of the density on a bond between two like atoms of a non-metal or metalloid to those atoms.", "Electrons between the atoms, as in an electride, count as an atom's unless the density has a maximum there.", "The values leave out spin–orbit coupling."], "caution": "The crystal's structure or ground state is in some doubt; see the notes after the results.", "values": {"mean_charges_e": {"Ba": 1.05, "Au": -1.56, "In": -1.32}, "mean_basin_volumes_Å3": {"Ba": 34.5, "Au": 49.8, "In": 47.3}}, "structure": {"cell": {"a": 5.702, "c": 17.366}, "sites": [["Ba", "8g", 0, 0.5, 0.1201], ["Au", "2a", 0, 0, 0], ["In", "4e", 0, 0, 0.2529]], "relaxed_in": "r²SCAN", "starting_structure": "a calculated one from the Alexandria database"}, "ground_state": {"method": "r²SCAN", "program": "our DFT code", "energy_above_hull_meV_per_atom": 62, "magnetic_order": "ferromagnetic", "kind_of_order_is_decided_in_this_method": false}, "notes_on_the_results": {"notes": ["The remaining notes are on the crystal's structure and ground state.", "The magnetic order is undecided, since a rougher run with opposed spins, which are slight within the atomic spheres, ended near or below parallel spins and wasn't followed up. DFT often gives a metal weak moments that the real one lacks, so this one's may not be real."]}, "run_times": {"this_property": ["Our DFT code, r²SCAN single point with Bader charges (7 atoms, 288 k-points, spin-polarised): 65 s on 4 vCPUs (Intel Xeon)."]}}